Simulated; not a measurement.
{"material": "amorphous B₅₄C₄₆ at 1.868 g/cm³", "nominal_atomic_percent": {"B": 54.0, "C": 46.0}, "how_its_cells_were_made": "Learned potentials (NEPs) cooled 6 melts of about 100 atoms (starting temperature 2900 to 3400 K) at 6.3 to 7.5 K/ps, at the stated density. Of several coolings of each, the amorphous one of lowest energy was annealed by the learned potential PET-MAD. The amorphous ones were 6 from NEP89. VASP, in r²SCAN+rVV10 without spin, then relaxed each glass's atoms at 0 K. Springs hindered gas molecules from forming while it was hot. The density is an input. So fast a quench leaves far more dangling bonds than a real film has, and the composition may really crystallise or unmix.", "cell": "Number 5 of 6. One cell's values scatter about the glass's.", "atoms_in_the_cell": {"B": 54, "C": 46}, "structure": {"method": "A learned potential's quench, last relaxed in r²SCAN+rVV10 by our DFT code.", "cubic_cell_side_angstrom": 10.033, "positions_angstrom": {"B": [[8.68, 3.96, 2.64], [3.88, 3.35, 1.16], [0.53, 6.39, 8.37], [4.92, 4.33, 8.88], [10.02, 7.47, 4.24], [9.33, 4.19, 5.12], [7.31, 3.29, 8.82], [4.26, 0.52, 1.3], [0.37, 6.03, 6.68], [4.99, 8.21, 0.68], [4.57, 9.79, 5.79], [4.78, 2.68, 2.48], [0.9, 1.43, 6.61], [0.67, 4.87, 8.93], [8.23, 1.7, 1.65], [4.66, 5.99, 2.33], [3.37, 8.56, 2.76], [7.51, 9.98, 1.26], [6.7, 9.66, 4.61], [9.48, 4.86, 7.75], [9.07, 9.78, 5.32], [3.46, 6.43, 4.44], [0.48, 2.48, 9.24], [2.58, 4.06, 0.16], [3.99, 5.3, 6.69], [5.01, 1.68, 4.24], [7.58, 4.31, 6.39], [9.98, 0.97, 2.11], [2.6, 1.22, 3.08], [7.51, 2.1, 5.09], [5.62, 3.97, 5.4], [1.8, 7.22, 6.02], [5.9, 6.14, 6.68], [4.75, 9.62, 3.07], [5.25, 0.15, 7.92], [3.19, 0.85, 6.47], [5.94, 9.43, 1.6], [2.35, 6.28, 3.0], [0.74, 3.74, 7.5], [1.6, 9.27, 5.42], [3.78, 8.17, 6.44], [1.16, 1.25, 4.7], [7.41, 5.74, 4.33], [1.04, 2.63, 2.08], [3.29, 2.87, 5.25], [8.3, 9.72, 3.69], [4.88, 2.7, 7.24], [8.05, 2.1, 9.89], [6.31, 2.85, 3.14], [5.42, 1.95, 9.7], [9.7, 2.3, 0.77], [8.92, 2.86, 7.19], [3.43, 3.81, 2.86], [1.0, 4.49, 1.9]], "C": [[1.0, 7.23, 7.3], [1.55, 3.66, 9.14], [0.36, 4.63, 6.21], [5.04, 6.9, 9.98], [5.18, 8.82, 7.14], [6.11, 2.66, 4.7], [4.59, 1.99, 0.98], [3.29, 0.02, 2.41], [3.6, 5.35, 3.3], [5.22, 6.76, 8.59], [2.29, 3.53, 1.65], [2.61, 7.63, 3.7], [4.11, 4.58, 0.15], [1.03, 1.46, 3.14], [4.99, 8.21, 2.31], [5.64, 7.53, 7.42], [4.55, 5.83, 0.74], [3.39, 6.62, 6.0], [8.82, 8.38, 4.61], [8.06, 4.19, 7.85], [6.59, 5.24, 5.61], [5.23, 0.11, 4.4], [8.67, 0.17, 2.26], [6.79, 7.07, 3.72], [4.23, 3.8, 6.15], [2.98, 9.41, 6.11], [5.92, 0.45, 9.36], [0.43, 0.26, 5.71], [3.61, 2.35, 3.68], [7.39, 8.28, 4.25], [7.31, 0.7, 9.95], [7.61, 2.83, 2.48], [4.51, 1.21, 7.11], [5.68, 3.03, 8.61], [7.83, 0.59, 4.99], [8.8, 5.09, 3.8], [8.46, 3.1, 5.72], [1.43, 7.98, 4.61], [0.97, 5.71, 2.76], [0.15, 2.2, 7.73], [9.91, 6.08, 3.53], [5.0, 5.52, 7.91], [5.67, 7.04, 2.91], [2.19, 1.89, 5.72], [9.82, 3.67, 1.65], [5.12, 9.64, 0.28]]}}, "density": {"method": "It's an input.", "g_per_cm3": 1.87}, "pressure": {"method": "The static pressure at that density, in r²SCAN+rVV10 by our DFT code.", "known_error": "It was within 1.5 GPa of VASP's in 19 films. It depends on the quench, and isn't a prediction of a deposited film's stress.", "gpa": -0.7}, "thermal_conductivity": {"method": "Calculated by the harmonic theory of Allen and Feldman, in r²SCAN+rVV10 without spin, by our plane-wave PAW DFT code. That relaxed the cell's atoms again at its volume, to 0.003 eV/Å, and found its force constants by perturbation theory, at 500 eV and the k-point (¼, ¼, ¼). They were interpolated to 4×4×4 wavevectors. The long-ranged forces of the Born charges are left out in this cell, where the filled and empty levels at that k-point, which may be a defect's, lie within 0.5 eV, and the levels there are smeared by 0.05 eV. A mode's diffusivity sums its couplings to the others by the heat flux, and we gave that sum's delta function a Gaussian's standard deviation of 2.3 meV, which is four spacings of the lower half of the modes. The modes have Bose–Einstein statistics, and the structure is frozen at every temperature. Anharmonicity, the long free paths of sound waves, any electrons' heat and a film's interfaces are left out.", "known_error": "It failed its check, and can read far too low. For 17 films of silicon nitride, silicon and carbon at room temperature, it gave a median 0.7 of the measured value, and 0.4 to 1.0 for eight in ten. It told them apart no better than one constant does. Hydrogenated silicon came out at a third of the measured value, and a bulk diamond-like carbon at under a tenth. Three carbon films read 0.8 to 1.5 at room temperature, and 0.4 to 0.9 at 100 K.", "cautions": ["Some of these results are doubtful; see the notes after them."], "at_300_k_w_per_m_k": 1.31, "along_x_y_and_z_at_300_k_w_per_m_k": [1.22, 1.56, 1.14], "by_temperature_w_per_m_k": {"100 K": 0.353, "150 K": 0.626, "200 K": 0.891, "250 K": 1.12, "300 K": 1.31, "400 K": 1.57, "500 K": 1.74, "600 K": 1.85}, "notes_on_the_results": {"cautions": ["In this cell, halving or doubling the Gaussian changes the value at 100 K by 14%."]}}, "notes_on_the_results": {"remarks": ["The cells that count have small voids, as 2% of their volume lies over 2.5 Å from any atom."]}, "run_times": ["r²SCAN+rVV10 relaxation, perturbation theory and Allen–Feldman sums in our DFT code (100 atoms): 350 s on 16 vCPUs (AMD EPYC)."]}